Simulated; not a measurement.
{"formula": "Tm6Ni2Ga", "space_group": "Immm", "property": "plasma frequency and Fermi velocity", "method": {"name": "r²SCAN", "program": "Our DFT code and BoltzTraP2 26.3.1", "known_error": "In our tests on 28 metals, its plasma frequencies missed the measured ones by 13% in the median and were mostly too high, most of all in the magnets Fe and FeSn, at 1.7 and 2.6 times the measured."}, "notes": ["BoltzTraP2 interpolated the bands from 1541 irreducible k-points. The sums over the Fermi surface are at 300 K, without spin–orbit coupling. The plasma frequency is Drude's, unscreened. All electrons are taken to have one mean free path λ, which isn't calculated. Correlations that make electrons heavier are left out.", "The remaining notes are on the crystal's structure and ground state.", "Tm is calculated as trivalent, with its 4f electrons held in the core, so their moment and levels are left out. Its PAW file is pslibrary's, regenerated with an added f projector that was set by agreement with VASP."], "structure": {"cell": {"a": 9.12, "b": 9.38, "c": 9.688}, "sites": [["Tm", "8l", 0, 0.3026, 0.2354], ["Tm", "8m", 0.1943, 0, 0.1726], ["Tm", "8n", 0.2837, 0.3202, 0], ["Ni", "4g", 0, 0.151, 0], ["Ni", "4i", 0, 0, 0.3778], ["Ga", "2b", 0, 0.5, 0.5], ["Ga", "2d", 0.5, 0, 0.5]], "relaxed_in": "r²SCAN", "starting_structure": "a calculated one from the Materials Project"}, "values": {"plasma_frequency_eV": 1.78, "rms_fermi_velocity_1e5_m_per_s": 1.89, "resistivity_times_mean_free_path_1e-16_ohm_m2": 33.1, "lowest_plasma_frequency_eV": 1.57, "highest_plasma_frequency_eV": 2.01, "resistivity_times_mean_free_path_along_best_axis_1e-16_ohm_m2": 27.1, "resistivity_times_mean_free_path_along_worst_axis_1e-16_ohm_m2": 37.5}, "ground_state": {"method": "r²SCAN", "program": "our DFT code", "energy_above_hull_meV_per_atom": 0, "magnetic_order_without_4f_moments": "none"}, "notes_on_the_results": {"notes": ["The plasma frequency is 2.01 eV along a, 1.72 along b and 1.57 along c, with a root mean square of 1.78. On their own k-mesh, these sums have 0.78 states per eV and atom at the Fermi level.", "The resistivity times λ is 27.1 × 10⁻¹⁶ Ω m² along a, 36.7 along b and 37.5 along c, with a harmonic mean of 33.1."]}, "run_times": {"this_property": ["Our DFT code, r²SCAN single point with band energies, 10 runs (18 atoms, 108 k-points): from 17 s (bands at 38 k-points) to 82 s (bands at 770 k-points) on 16 vCPUs, summing to 8.6 min.", "BoltzTraP2, band interpolation and Boltzmann transport, 5 runs (18 atoms): from 4 s (9 bands, 38 irreducible k-points) to 19 s (10 bands, 1,541 irreducible k-points) on 4 vCPUs (AMD EPYC), summing to 36 s.", "Together these used 2.3 vCPU-hours."]}}